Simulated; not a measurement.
{"formula": "Rb2SnAsH", "space_group": "P2_1/m", "property": "refractive index and optical absorption", "method": {"name": "r²SCAN+rVV10 by independent particles, moved to HSE06's gap, without excitons, local fields, phonons or spin–orbit coupling", "program": "dft", "known_error": "In our tests on 54 crystals with direct gaps over 1.2 eV, it missed the refractive index measured below the gap by 3% on average, while Abbe numbers were about a quarter too high, and absorption near the edge was often only half the measured."}, "notes": ["The onsets share the error of HSE06's gap. In our tests on 150 semiconductors to which it gave 1 to 4 eV, HSE06 missed the measured gap by 0.3 eV on average, and was up to about 1 eV too narrow in ionic ones.", "Coordinates of k are in the reciprocal axes of the conventional cell."], "caution": "Some of these results are doubtful; see the notes after them.", "values": {"refractive_index_at_long_wavelengths": 2.48, "electronic_permittivity": 6.16, "refractive_index_at_589_nm": 2.88, "refractive_index_at_589_nm_by_polarisation": {"at 43° from c": 2.37, "at 31° from a": 2.74, "along b": 3.44}, "birefringence_at_long_wavelengths": 0.546, "birefringence_at_589_nm": 1.069, "abbe_number": null, "onset_of_direct_absorption_at_1_per_μm_eV": 1.18, "onset_above_band_gap_eV": 0.09, "onset_of_direct_absorption_at_10_per_μm_eV": 2.44, "direct_absorption_at_589_nm_per_μm": 3.6, "efficiency_of_an_ideal_solar_cell_0.5_μm_thick_by_direct_absorption_percent": 27.2}, "structure": {"cell": {"a": 6.907, "b": 4.174, "c": 10.957, "beta": 101.4}, "sites": [["Rb", "2e", 0.205, 0.25, 0.4016], ["Rb", "2e", 0.7183, 0.25, 0.9418], ["Sn", "2e", 0.685, 0.25, 0.3056], ["As", "2e", 0.1593, 0.25, 0.799], ["H", "2e", 0.4352, 0.25, 0.2071]], "relaxed_in": "r²SCAN+rVV10", "starting_structure": "a calculated one from the Alexandria database"}, "ground_state": {"method": "r²SCAN+rVV10", "program": "dft", "energy_above_hull_meV_per_atom": 0, "magnetic_order": "none"}, "notes_on_the_results": {"notes": ["Every transition is moved up by 0.31 eV, which makes the least direct gap 1.10 eV, as in HSE06. That is also its band gap, to within 0.02 eV.", "The transition across r²SCAN+rVV10's least direct gap, at the zone-boundary point k = (0.5, 0, −0.5), is weak: its Kane energy 2|p|²/m is 0.79 eV, as a mean over polarisations. The first transition at that point whose mean Kane energy is 1 eV or more lies 1.33 eV higher.", "Some polarisation reaches 1 per μm at 1.10 eV, and at 2.15 eV all of them do, a spread of 1.05 eV. The first polarisation lies at 7° from c and the last along b, 90° apart.", "Up to 8 eV, the mean ε₂, smoothed by 0.1 eV, has peaks of 7.4 at 3.1 eV and 7.7 at 4.5 eV.", "Light of 589 nm lies above the direct gap, so the index there is the real part of a complex one, which we haven't tested and which can change fast with the wavelength. The mean index rises by 0.4753 from 656 to 486 nm, for an Abbe number of 4.0, which doesn't count, since the crystal absorbs at or near those wavelengths.", "Sunlight (AM1.5G) offers 44.3 mA/cm² above the band gap of 1.09 eV, of which a film 500 nm thick on a mirror, with no reflection at its front, absorbs 37.0. With only the radiative loss of a perfect absorber with that gap, a film's efficiency would be 27.2%.", "The remaining notes are on the crystal's structure and ground state.", "At its size, the gap in r²SCAN+rVV10 is typically 20 to 40% too narrow, by our tests, and can be under half the real one."]}, "run_times": {"this_property": ["HSE06 single point with band energies (10 atoms, 70 k-points, bands at 4 k-points): 26 s on 16 vCPUs (AMD EPYC).", "r²SCAN+rVV10 single point with independent-particle optics (10 atoms, 100 k-points, 50-point k-mesh for the optics, 103 bands, k·p interpolation between the k-points): 88 s on 4 vCPUs (Intel Xeon).", "r²SCAN+rVV10 single point with independent-particle optics (10 atoms, 100 k-points, 1 k-point for the optics, 17 empty bands): 52 s on 4 vCPUs (Intel Xeon).", "Together these used 16 vCPU-minutes."]}}